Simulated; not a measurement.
{"formula": "P2Se5", "space_group": "P2_1/c", "property": "relaxed structure and ground state", "method": {"name": "r²SCAN+D4", "program": "dft", "in_general": "The crystal is relaxed with density functional theory in a plane-wave PAW code, using r²SCAN+D4, with spin. That is r²SCAN, a meta-GGA functional, with the D4 correction for dispersion forces. DFT starts from a learned potential's guess (PET-MAD or PET-OMat) where that lies near the starting structure, and from the starting structure too where the guess goes far. A few collinear magnetic orders are tried wherever a moment survives, and the relaxation keeps the starting symmetry unless such an order lowers it. All this is at 0 K, for perfectly ordered crystals, without zero-point energy, spin–orbit coupling or a Hubbard U. D4 adds an attraction between pairs of atoms, whose strength goes by their elements, their numbers of neighbours and their estimated charges, and a term for triples. For many elements the pairs' strength can change abruptly with the number of neighbours, which put steps of up to 40 meV per atom in the energies of their measured crystals as we scaled the cells. Such steps turned up with Be, Na, Mg, K, Ca, Cr, Mn, Fe, Co, Ni, Rb, Sr, Tc, Ru, Pd, In, Sn, Cs, Ba, Eu, Re, Os, Tl and Pb, though seldom with some of them. Smaller ones, of up to about 7 meV per atom, also turned up with some of the other elements, most often Mo and W."}, "structure": {"cell": {"a": 6.979, "b": 20.546, "c": 5.814, "beta": 113.95}, "sites": [["P", "4e", 0.2219, 0.0478, 0.2992], ["P", "4e", 0.2284, 0.166, 0.7069], ["Se", "4e", 0.056, 0.6914, 0.1446], ["Se", "4e", 0.0662, 0.6054, 0.4311], ["Se", "4e", 0.2295, 0.0558, 0.6899], ["Se", "4e", 0.492, 0.691, 0.8765], ["Se", "4e", 0.4909, 0.6049, 0.1586]], "relaxed_in": "r²SCAN+D4", "starting_structure": "a measured one from the Crystallography Open Database", "before_relaxation": {"space_group": "P2_1/c", "cell": {"a": 6.944, "b": 20.42, "c": 5.836, "beta": 114.15}, "sites": [["P", "4e", 0.2165, 0.0462, 0.2966], ["P", "4e", 0.2263, 0.1668, 0.6957], ["Se", "4e", 0.0584, 0.6918, 0.1571], ["Se", "4e", 0.0705, 0.6048, 0.4359], ["Se", "4e", 0.2267, 0.0569, 0.6822], ["Se", "4e", 0.495, 0.6908, 0.8925], ["Se", "4e", 0.4959, 0.6034, 0.1653]]}}, "values": {"volume_Å3_per_atom": 27.21, "density_g_per_cm3": 3.98, "formation_energy_eV_per_atom": -0.028, "band_gap_eV": 1.4, "least_direct_gap_eV": 1.4, "magnetic_order": "none"}, "measured": ["Measured at 295 K: a = 6.944 Å, b = 20.420 Å, c = 5.836 Å and β = 114.15° (Blachnik et al., Acta Crystallographica C, 1994; COD 2009739). The relaxed volume is 0.9% larger. In the measured cell, the relaxed fractional coordinates put every atom within 0.09 Å of its measured place."], "notes_on_the_results": {"notes": ["Relaxed P₂Se₅: space group P2_1/c, 28 atoms in the primitive cell, 27.21 Å³ per atom, 3.98 g/cm³", "Neighbours: P1 and P2 have 3 Se at 2.25 to 2.27 Å. Se1, Se2, Se4 and Se5 have 1 P at 2.25 to 2.26 Å and 1 Se at 2.41 Å (P–Se–Se 102 to 103°). Se3 has 2 P at 2.26 and 2.27 Å (97° apart).", "The strongest bonds, judged by their lengths, form separate P₂Se₅ groups, and the shortest contact between those is Se–Se at 3.49 Å.", "Formation energy: −0.028 eV per atom, from black P (space group Cmce; measured enthalpies usually start from red P or else from white P, which lies higher) and trigonal Se (space group P3_121).", "Magnetism: no moments survive from a start with parallel spins.", "Band gap (r²SCAN+D4): 1.40 eV, direct, at a point near k = (0, 0, 0.45). Here k is in the reciprocal axes of the conventional cell."]}, "run_times": {"this_calculation": ["r²SCAN+D4 single point (28 atoms, 12 k-points, spin-polarised): 56 s on 4 vCPUs (Intel Xeon 6975P-C).", "r²SCAN+D4 relaxation (28 atoms, 12 k-points, 10 steps): 64 s on 4 vCPUs (AMD EPYC 9R45).", "r²SCAN+D4 relaxation (28 atoms, 54 k-points, 2 steps): 3 s on one H100 GPU.", "r²SCAN+D4 single point with band energies, 4 runs (28 atoms, 16 k-points): from 62 s (bands at 23 k-points) to 3.4 min (bands at 20 k-points) on 4 vCPUs, summing to 7.7 min.", "Together these used 39 vCPU-minutes and 3 s of an H100."]}}